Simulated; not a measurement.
{"material": "amorphous Ta₁O₂.₁₄N₀.₂₄ on InAlAs₂", "family": "amorphous insulators on silicon, germanium and other cubic channels", "design": {"channel": "InAlAs2", "host": "Ta", "guest": "Ta", "share": 0.5, "nitrogen": 0.1}, "what": "one periodic stack of amorphous Ta₁O₂.₁₄N₀.₂₄ and InAlAs₂(001), with two interfaces", "formula": "Al24In24Ta41As40N11O98", "method": "A stack is periodic, with two abrupt interfaces on InAlAs₂(001), and has no native oxide, interlayer, hydrogen or fixed charge. Both of the channel's faces end in Al and In. The insulator has just enough extra anions to take the electrons of the faces' cut bonds. The channel is an unstrained, ordered cell of eight atoms, and not a random alloy. The insulator was melted and quenched between the faces by the learned potential PET-MAD, with every mass set to 25 u, under restraints that keep the channel whole, its back bonds free of anions, the anions apart and the film unpolarised. Then r²SCAN relaxed it for up to about eight steps at one k-point, with the channel's inner planes held, and lined up the two sides by the potentials at their atoms. The insulator's edges are medians over 6 cells of the glass alone, which PET-MAD quenched and r²SCAN relaxed. They are from PBE0 with 1/ε∞ of exact exchange, in one snapshot of PET-MAD's zero-point and 300 K vibrations. The channel's edges are HSE06's at r²SCAN's lattice, with the valence edge raised as spin–orbit coupling raises r²SCAN's. The code is our DFT code, but for the channel's lattice and spin–orbit shift and the glass's ε∞, which are VASP's.", "check_against_measurements": {"summary": "This method failed its check, against internal photoemission from one group on 12 channels and photoemission from seven groups on silicon. Between channels, a change in the insulator's conduction edge over the channel's valence edge was 0.68 eV off (root mean square), where 0.5 was allowed and predicting no change gives 0.70. A change of insulator was 0.69 eV off for electrons, against 0.64, and 0.87 for holes, against 0.92. Without silica, both were about twice as far off as predicting no change. Against internal photoemission, the conduction edges of insulators other than silica lay 0.5 eV too low on silicon, on average, and 0.5 eV too high on germanium. Barriers for holes were 0.7 eV too high on average, and Al₂O₃'s and HfO₂'s on silicon 0.9 to 2.3 eV too high. Nine of the alloy channels weren't compared, SiGe among them. The channel's gap, which the barrier for electrons subtracts, is unchecked, as are the density, the permittivity and the bonds.", "properties": {}}, "caveats": ["The potential feels no long-range field, and it sets where the ions near the interface end up, and so the interface's dipole. Melting eight pairs again in r²SCAN moved their mean barriers by up to 0.7 eV, and the standard errors leave that out.", "A stack has a gap if r²SCAN gives it over 0.3 eV at its one k-point. The others are averaged in, and the mean is unsound if they are the majority.", "By our own rule, a cell is partly crystallised if its cations' strongest Bragg peak is over half a perfect crystal's. Glassy ones have 0.15 to 0.4 of it, and some lie between.", "The hybrid's gaps of these glasses can miss those of real films by about 2 eV either way. Silica's is 9.9 eV against a measured 8.9 (Afanas'ev and Stesmans, 2000)."], "this_stack": {"electron_barrier_ev": 0.692, "hole_barrier_ev": 2.729, "r2scan_gap_at_one_k_point_ev": 1.456}, "mean_of_all_stacks": {"electron_barrier_ev": 0.76, "hole_barrier_ev": 2.661, "percent_with_a_gap": 100.0}, "partly_crystallised": false, "strongest_bragg_peak_of_the_cations": 0.209, "mean_atom_of_the_channel_faces": {"bonds_to_insulator_anions": 2.312, "bonds_to_insulator_cations": 0.188, "bonds_along_the_face": 0.0, "share_with_under_four_bonds": 0.0}, "largest_force_left_ev_angstrom": 0.145, "quench_ps": 13.8, "structure_from_learned_potential": {"lattice_angstrom": [[11.771, 0.0, 0.0], [0.0, 11.771, 0.0], [0.0, 0.0, 32.081]], "sites_fractional": [["Al", 0.9661, 0.9532, 0.4598], ["In", 0.2744, 0.2812, 0.4499], ["Al", 0.9712, 0.5087, 0.478], ["In", 0.2726, 0.7658, 0.4545], ["Al", 0.4582, 0.9946, 0.459], ["In", 0.7806, 0.2641, 0.4644], ["Al", 0.4968, 0.4784, 0.4564], ["In", 0.7431, 0.7441, 0.442], ["As", 0.1044, 0.3873, 0.4174], ["As", 0.3794, 0.1261, 0.4075], ["As", 0.1111, 0.8652, 0.4125], ["As", 0.3975, 0.6241, 0.4125], ["As", 0.624, 0.3616, 0.414], ["As", 0.892, 0.1185, 0.4172], ["As", 0.5953, 0.8841, 0.4119], ["As", 0.8859, 0.6061, 0.4089], ["Al", 0.0049, 0.2515, 0.3698], ["In", 0.2424, 0.9957, 0.366], ["Al", 0.9955, 0.7416, 0.3663], ["In", 0.2467, 0.4997, 0.3687], ["Al", 0.5029, 0.2473, 0.366], ["In", 0.748, 0.0038, 0.3689], ["Al", 0.5005, 0.7518, 0.3654], ["In", 0.7442, 0.4925, 0.3651], ["As", 0.1142, 0.125, 0.321], ["As", 0.3858, 0.375, 0.321], ["As", 0.1142, 0.625, 0.321], ["As", 0.3858, 0.875, 0.321], ["As", 0.6142, 0.125, 0.321], ["As", 0.8858, 0.375, 0.321], ["As", 0.6142, 0.625, 0.321], ["As", 0.8858, 0.875, 0.321], ["Al", 0.0, 0.0, 0.2752], ["In", 0.25, 0.25, 0.2752], ["Al", 0.0, 0.5, 0.2752], ["In", 0.25, 0.75, 0.2752], ["Al", 0.5, 0.0, 0.2752], ["In", 0.75, 0.25, 0.2752], ["Al", 0.5, 0.5, 0.2752], ["In", 0.75, 0.75, 0.2752], ["As", 0.1142, 0.375, 0.2293], ["As", 0.3858, 0.125, 0.2293], ["As", 0.1142, 0.875, 0.2293], ["As", 0.3858, 0.625, 0.2293], ["As", 0.6142, 0.375, 0.2293], ["As", 0.8858, 0.125, 0.2293], ["As", 0.6142, 0.875, 0.2293], ["As", 0.8858, 0.625, 0.2293], ["Al", 0.0, 0.25, 0.1835], ["In", 0.25, 0.0, 0.1835], ["Al", 0.0, 0.75, 0.1835], ["In", 0.25, 0.5, 0.1835], ["Al", 0.5, 0.25, 0.1835], ["In", 0.75, 0.0, 0.1835], ["Al", 0.5, 0.75, 0.1835], ["In", 0.75, 0.5, 0.1835], ["As", 0.1142, 0.125, 0.1376], ["As", 0.3858, 0.375, 0.1376], ["As", 0.1142, 0.625, 0.1376], ["As", 0.3858, 0.875, 0.1376], ["As", 0.6142, 0.125, 0.1376], ["As", 0.8858, 0.375, 0.1376], ["As", 0.6142, 0.625, 0.1376], ["As", 0.8858, 0.875, 0.1376], ["Al", 0.9931, 0.002, 0.0925], ["In", 0.248, 0.255, 0.0933], ["Al", 0.9957, 0.5123, 0.0904], ["In", 0.2413, 0.7495, 0.0893], ["Al", 0.4989, 0.0038, 0.0959], ["In", 0.7469, 0.2521, 0.0914], ["Al", 0.5018, 0.5038, 0.0911], ["In", 0.7527, 0.7452, 0.0893], ["As", 0.1356, 0.402, 0.0485], ["As", 0.395, 0.1336, 0.053], ["As", 0.0902, 0.8719, 0.0447], ["As", 0.3909, 0.637, 0.043], ["As", 0.6137, 0.3787, 0.0461], ["As", 0.8875, 0.1307, 0.0467], ["As", 0.612, 0.8889, 0.0505], ["As", 0.8972, 0.638, 0.0407], ["Al", 0.0243, 0.2668, 0.0093], ["In", 0.2442, 0.0064, 0.0198], ["Al", 0.9675, 0.8302, 0.9802], ["In", 0.2948, 0.4854, 0.9939], ["Al", 0.4796, 0.2692, 0.9982], ["In", 0.7438, 0.0125, 0.0019], ["Al", 0.4733, 0.7996, 0.0047], ["In", 0.7779, 0.4829, 0.0043], ["O", 0.0486, 0.7323, 0.9527], ["Ta", 0.7289, 0.5429, 0.892], ["O", 0.6574, 0.7632, 0.7576], ["Ta", 0.9431, 0.6896, 0.8246], ["O", 0.2068, 0.4292, 0.8345], ["O", 0.9838, 0.084, 0.5952], ["N", 0.44, 0.6684, 0.6633], ["O", 0.2296, 0.7063, 0.8479], ["O", 0.0126, 0.1789, 0.5076], ["O", 0.3622, 0.4219, 0.6676], ["O", 0.7139, 0.2087, 0.5197], ["O", 0.0778, 0.3071, 0.9524], ["O", 0.2616, 0.0446, 0.719], ["Ta", 0.6115, 0.1077, 0.5429], ["N", 0.0844, 0.4804, 0.5214], ["Ta", 0.7549, 0.0396, 0.835], ["N", 0.6845, 0.97, 0.5487], ["Ta", 0.4429, 0.4277, 0.5405], ["O", 0.3683, 0.8883, 0.9835], ["Ta", 0.271, 0.3049, 0.6688], ["O", 0.234, 0.2796, 0.7275], ["Ta", 0.5555, 0.5957, 0.6298], ["Ta", 0.9118, 0.3265, 0.9312], ["Ta", 0.9902, 0.5485, 0.7449], ["Ta", 0.5657, 0.8767, 0.6953], ["O", 0.5544, 0.767, 0.9608], ["O", 0.6589, 0.122, 0.8731], ["Ta", 0.1395, 0.759, 0.7205], ["Ta", 0.2825, 0.7129, 0.641], ["Ta", 0.0031, 0.9405, 0.8893], ["Ta", 0.1396, 0.7133, 0.9052], ["O", 0.9584, 0.1573, 0.7361], ["N", 0.2012, 0.8218, 0.6707], ["N", 0.0137, 0.9315, 0.515], ["O", 0.1269, 0.1556, 0.0014], ["O", 0.9199, 0.6374, 0.4978], ["O", 0.4912, 0.9566, 0.652], ["Ta", 0.6882, 0.6429, 0.7168], ["O", 0.675, 0.7684, 0.6776], ["O", 0.9553, 0.5358, 0.803], ["O", 0.509, 0.1798, 0.6865], ["Ta", 0.4755, 0.1156, 0.6349], ["Ta", 0.6576, 0.8097, 0.5499], ["O", 0.9991, 0.3634, 0.8812], ["O", 0.0414, 0.0774, 0.8602], ["O", 0.9027, 0.3471, 0.9925], ["O", 0.0355, 0.6507, 0.7003], ["O", 0.5868, 0.3784, 0.7935], ["O", 0.0497, 0.9026, 0.7232], ["O", 0.8163, 0.8453, 0.9755], ["Ta", 0.3226, 0.8994, 0.9241], ["O", 0.5215, 0.0793, 0.4951], ["O", 0.6396, 0.5952, 0.8312], ["O", 0.1758, 0.8957, 0.896], ["O", 0.2155, 0.2489, 0.894], ["O", 0.5945, 0.1644, 0.6018], ["O", 0.3865, 0.3974, 0.4785], ["O", 0.2555, 0.6252, 0.6997], ["Ta", 0.0271, 0.2275, 0.6243], ["O", 0.6639, 0.7793, 0.8796], ["O", 0.0908, 0.1282, 0.6671], ["Ta", 0.1729, 0.6002, 0.5492], ["N", 0.333, 0.1928, 0.6274], ["O", 0.2821, 0.7389, 0.9327], ["O", 0.5709, 0.5223, 0.9118], ["O", 0.3981, 0.8466, 0.8739], ["O", 0.3187, 0.8067, 0.593], ["O", 0.6186, 0.7049, 0.5965], ["O", 0.4374, 0.0277, 0.9148], ["O", 0.3143, 0.9516, 0.8069], ["O", 0.2725, 0.7485, 0.7625], ["Ta", 0.869, 0.2788, 0.7149], ["Ta", 0.9357, 0.7767, 0.5256], ["Ta", 0.647, 0.7679, 0.8169], ["O", 0.9463, 0.4193, 0.7121], ["Ta", 0.0231, 0.3276, 0.5358], ["O", 0.2915, 0.4489, 0.9252], ["O", 0.0345, 0.7144, 0.7748], ["O", 0.2683, 0.1943, 0.5046], ["O", 0.8227, 0.3515, 0.7722], ["Ta", 0.2087, 0.1901, 0.9497], ["O", 0.6428, 0.9302, 0.8191], ["O", 0.8571, 0.6054, 0.8685], ["O", 0.7326, 0.3987, 0.8609], ["O", 0.512, 0.4816, 0.5926], ["O", 0.4607, 0.4096, 0.9739], ["O", 0.1289, 0.3445, 0.646], ["O", 0.2366, 0.0335, 0.9483], ["Ta", 0.189, 0.3501, 0.7813], ["O", 0.2465, 0.7001, 0.5133], ["O", 0.4746, 0.7151, 0.8084], ["O", 0.8816, 0.0167, 0.7964], ["O", 0.3389, 0.2416, 0.9728], ["O", 0.8455, 0.1972, 0.8353], ["O", 0.7138, 0.2433, 0.7139], ["O", 0.854, 0.1906, 0.927], ["O", 0.6653, 0.5443, 0.6678], ["Ta", 0.3029, 0.0862, 0.7757], ["O", 0.6718, 0.1574, 0.7917], ["Ta", 0.0616, 0.0602, 0.5452], ["O", 0.8676, 0.846, 0.4697], ["O", 0.6735, 0.7351, 0.5009], ["O", 0.1113, 0.5569, 0.9018], ["Ta", 0.3893, 0.6528, 0.73], ["O", 0.8247, 0.5994, 0.7367], ["O", 0.66, 0.9791, 0.942], ["O", 0.4345, 0.2725, 0.5521], ["O", 0.8235, 0.7851, 0.5647], ["O", 0.792, 0.4417, 0.9349], ["N", 0.1393, 0.2429, 0.5713], ["O", 0.0559, 0.7158, 0.5571], ["O", 0.432, 0.0419, 0.5721], ["O", 0.4345, 0.4644, 0.8526], ["Ta", 0.4551, 0.415, 0.9123], ["O", 0.8413, 0.9617, 0.876], ["Ta", 0.7322, 0.3046, 0.8138], ["Ta", 0.5089, 0.5125, 0.8049], ["O", 0.3531, 0.9109, 0.486], ["Ta", 0.6914, 0.7993, 0.9367], ["O", 0.1949, 0.61, 0.6094], ["O", 0.2898, 0.2284, 0.8033], ["O", 0.0522, 0.2865, 0.7952], ["O", 0.9369, 0.3286, 0.5831], ["O", 0.1376, 0.483, 0.7533], ["Ta", 0.2901, 0.1734, 0.5609], ["N", 0.647, 0.9936, 0.7206], ["O", 0.5798, 0.1755, 0.9752], ["O", 0.7462, 0.6498, 0.9407], ["Ta", 0.3556, 0.9086, 0.5498], ["O", 0.9925, 0.9513, 0.9461], ["Ta", 0.5685, 0.1082, 0.9218], ["O", 0.458, 0.1097, 0.7633], ["O", 0.5526, 0.5794, 0.7413], ["O", 0.903, 0.3778, 0.4907], ["O", 0.3719, 0.53, 0.7715], ["O", 0.5056, 0.2686, 0.9048], ["O", 0.8938, 0.2514, 0.6582], ["N", 0.2199, 0.0179, 0.5566], ["O", 0.5521, 0.5031, 0.5065], ["N", 0.1266, 0.0733, 0.7796], ["O", 0.4947, 0.8327, 0.544], ["O", 0.4546, 0.809, 0.7286], ["Ta", 0.3363, 0.7946, 0.8228], ["Ta", 0.6001, 0.1369, 0.7354], ["N", 0.0122, 0.7844, 0.8676], ["Ta", 0.9948, 0.1301, 0.8066], ["O", 0.3083, 0.4988, 0.5518], ["Ta", 0.1544, 0.4027, 0.8874], ["Ta", 0.0985, 0.0509, 0.7196], ["O", 0.8095, 0.7644, 0.8124]]}, "structure_after_r2scan": {"lattice_angstrom": [[11.771, 0.0, 0.0], [0.0, 11.771, 0.0], [0.0, 0.0, 32.081]], "sites_fractional": [["Al", 0.9719, 0.9576, 0.4574], ["In", 0.2646, 0.2669, 0.4533], ["Al", 0.9696, 0.5215, 0.4829], ["In", 0.2714, 0.7653, 0.4482], ["Al", 0.4675, 0.9952, 0.4592], ["In", 0.7935, 0.2702, 0.4694], ["Al", 0.4925, 0.4715, 0.4515], ["In", 0.745, 0.7511, 0.4449], ["As", 0.1036, 0.385, 0.419], ["As", 0.3827, 0.127, 0.409], ["As", 0.1091, 0.8663, 0.4093], ["As", 0.3961, 0.6207, 0.4097], ["As", 0.6302, 0.3553, 0.4149], ["As", 0.8928, 0.1242, 0.4179], ["As", 0.5996, 0.8844, 0.4111], ["As", 0.8859, 0.6093, 0.4123], ["Al", 0.0059, 0.2528, 0.3697], ["In", 0.2465, 0.9997, 0.3657], ["Al", 0.9934, 0.7399, 0.3657], ["In", 0.2429, 0.4939, 0.3685], ["Al", 0.5042, 0.2483, 0.3663], ["In", 0.7505, 0.0065, 0.369], ["Al", 0.5025, 0.7526, 0.3648], ["In", 0.7455, 0.493, 0.3664], ["As", 0.1142, 0.125, 0.321], ["As", 0.3858, 0.375, 0.321], ["As", 0.1142, 0.625, 0.321], ["As", 0.3858, 0.875, 0.321], ["As", 0.6142, 0.125, 0.321], ["As", 0.8858, 0.375, 0.321], ["As", 0.6142, 0.625, 0.321], ["As", 0.8858, 0.875, 0.321], ["Al", 0.0, 0.0, 0.2752], ["In", 0.25, 0.25, 0.2752], ["Al", 0.0, 0.5, 0.2752], ["In", 0.25, 0.75, 0.2752], ["Al", 0.5, 0.0, 0.2752], ["In", 0.75, 0.25, 0.2752], ["Al", 0.5, 0.5, 0.2752], ["In", 0.75, 0.75, 0.2752], ["As", 0.1142, 0.375, 0.2293], ["As", 0.3858, 0.125, 0.2293], ["As", 0.1142, 0.875, 0.2293], ["As", 0.3858, 0.625, 0.2293], ["As", 0.6142, 0.375, 0.2293], ["As", 0.8858, 0.125, 0.2293], ["As", 0.6142, 0.875, 0.2293], ["As", 0.8858, 0.625, 0.2293], ["Al", 0.0, 0.25, 0.1835], ["In", 0.25, 0.0, 0.1835], ["Al", 0.0, 0.75, 0.1835], ["In", 0.25, 0.5, 0.1835], ["Al", 0.5, 0.25, 0.1835], ["In", 0.75, 0.0, 0.1835], ["Al", 0.5, 0.75, 0.1835], ["In", 0.75, 0.5, 0.1835], ["As", 0.1142, 0.125, 0.1376], ["As", 0.3858, 0.375, 0.1376], ["As", 0.1142, 0.625, 0.1376], ["As", 0.3858, 0.875, 0.1376], ["As", 0.6142, 0.125, 0.1376], ["As", 0.8858, 0.375, 0.1376], ["As", 0.6142, 0.625, 0.1376], ["As", 0.8858, 0.875, 0.1376], ["Al", 0.9947, 0.9997, 0.0916], ["In", 0.2493, 0.2528, 0.0935], ["Al", 0.9971, 0.5103, 0.0902], ["In", 0.2446, 0.7462, 0.0896], ["Al", 0.5018, 0.0016, 0.0953], ["In", 0.7485, 0.25, 0.0912], ["Al", 0.5044, 0.5004, 0.0909], ["In", 0.7542, 0.7436, 0.0896], ["As", 0.1363, 0.3985, 0.0476], ["As", 0.3949, 0.1302, 0.0525], ["As", 0.0896, 0.8643, 0.0441], ["As", 0.3925, 0.6321, 0.0425], ["As", 0.6135, 0.3735, 0.0446], ["As", 0.8869, 0.1272, 0.0451], ["As", 0.6137, 0.8855, 0.0489], ["As", 0.8975, 0.6358, 0.0399], ["Al", 0.0242, 0.2646, 0.008], ["In", 0.2449, 0.9995, 0.0199], ["Al", 0.9675, 0.8251, 0.9791], ["In", 0.2948, 0.4798, 0.9944], ["Al", 0.4797, 0.258, 0.9969], ["In", 0.7435, 0.0091, 0.9991], ["Al", 0.4747, 0.7932, 0.0035], ["In", 0.7743, 0.4829, 0.0026], ["O", 0.0468, 0.727, 0.9509], ["Ta", 0.7218, 0.535, 0.8906], ["O", 0.653, 0.7509, 0.7564], ["Ta", 0.9387, 0.6712, 0.8237], ["O", 0.1989, 0.4147, 0.8358], ["O", 0.017, 0.0826, 0.5864], ["N", 0.4362, 0.6483, 0.6612], ["O", 0.2251, 0.6985, 0.8466], ["O", 0.0179, 0.1983, 0.5078], ["O", 0.3768, 0.402, 0.6738], ["O", 0.7145, 0.2186, 0.5226], ["O", 0.0742, 0.2993, 0.9511], ["O", 0.2535, 0.031, 0.7165], ["Ta", 0.6139, 0.1125, 0.5449], ["N", 0.0894, 0.4985, 0.5239], ["Ta", 0.7492, 0.0235, 0.8341], ["N", 0.6853, 0.9751, 0.552], ["Ta", 0.4407, 0.4377, 0.5352], ["O", 0.3678, 0.8794, 0.9818], ["Ta", 0.3107, 0.27, 0.6773], ["O", 0.2581, 0.2499, 0.7365], ["Ta", 0.5566, 0.5861, 0.6273], ["Ta", 0.9017, 0.3158, 0.9309], ["Ta", 0.9848, 0.5241, 0.744], ["Ta", 0.5587, 0.8621, 0.6934], ["O", 0.5549, 0.7586, 0.9595], ["O", 0.6527, 0.1129, 0.8706], ["Ta", 0.1366, 0.7342, 0.7203], ["Ta", 0.2749, 0.6814, 0.6406], ["Ta", 0.0006, 0.9282, 0.8875], ["Ta", 0.1361, 0.7028, 0.9035], ["O", 0.9518, 0.1385, 0.7339], ["N", 0.2017, 0.7946, 0.6701], ["N", 0.034, 0.9416, 0.5103], ["O", 0.1269, 0.152, 0.0014], ["O", 0.9177, 0.6517, 0.5016], ["O", 0.4954, 0.9406, 0.6477], ["Ta", 0.6852, 0.6295, 0.7157], ["O", 0.6726, 0.7578, 0.6772], ["O", 0.9486, 0.5158, 0.8021], ["O", 0.4761, 0.1758, 0.6881], ["Ta", 0.4875, 0.1018, 0.6317], ["Ta", 0.6516, 0.8177, 0.5523], ["O", 0.9908, 0.3525, 0.8813], ["O", 0.0334, 0.0611, 0.8562], ["O", 0.9018, 0.3453, 0.9911], ["O", 0.0337, 0.6248, 0.6999], ["O", 0.5796, 0.358, 0.792], ["O", 0.0477, 0.8744, 0.7223], ["O", 0.8161, 0.8362, 0.9737], ["Ta", 0.3192, 0.8899, 0.9229], ["O", 0.5323, 0.081, 0.4949], ["O", 0.6351, 0.5783, 0.829], ["O", 0.1717, 0.8871, 0.8944], ["O", 0.2107, 0.238, 0.8941], ["O", 0.6127, 0.1673, 0.6074], ["O", 0.3817, 0.3934, 0.4759], ["O", 0.2525, 0.5966, 0.6991], ["Ta", 0.049, 0.2121, 0.6233], ["O", 0.6672, 0.7477, 0.879], ["O", 0.0738, 0.0864, 0.6631], ["Ta", 0.1744, 0.616, 0.5523], ["N", 0.3415, 0.1814, 0.6246], ["O", 0.2791, 0.7298, 0.9309], ["O", 0.5641, 0.5134, 0.9107], ["O", 0.3945, 0.8372, 0.8722], ["O", 0.2994, 0.7562, 0.5882], ["O", 0.6166, 0.7023, 0.5962], ["O", 0.4344, 0.0178, 0.914], ["O", 0.3092, 0.936, 0.8022], ["O", 0.2697, 0.7256, 0.761], ["Ta", 0.8619, 0.2571, 0.7099], ["Ta", 0.9372, 0.793, 0.5264], ["Ta", 0.6427, 0.7509, 0.8156], ["O", 0.9346, 0.4002, 0.7103], ["Ta", 0.0395, 0.3362, 0.5393], ["O", 0.2865, 0.4386, 0.9252], ["O", 0.0334, 0.6901, 0.774], ["O", 0.2421, 0.1586, 0.5051], ["O", 0.8143, 0.327, 0.77], ["Ta", 0.2072, 0.1789, 0.9496], ["O", 0.6355, 0.9112, 0.821], ["O", 0.8549, 0.5912, 0.8683], ["O", 0.7286, 0.3914, 0.8583], ["O", 0.5113, 0.4752, 0.589], ["O", 0.4577, 0.3992, 0.9737], ["O", 0.1582, 0.2935, 0.6566], ["O", 0.2316, 0.0216, 0.9481], ["Ta", 0.1855, 0.33, 0.7848], ["O", 0.2465, 0.7351, 0.5127], ["O", 0.4721, 0.7024, 0.8076], ["O", 0.8686, 0.0016, 0.7935], ["O", 0.341, 0.2271, 0.9707], ["O", 0.8389, 0.1793, 0.8351], ["O", 0.7049, 0.2237, 0.7082], ["O", 0.8454, 0.1782, 0.9291], ["O", 0.6639, 0.5341, 0.666], ["Ta", 0.2917, 0.0794, 0.7748], ["O", 0.666, 0.1414, 0.7892], ["Ta", 0.0969, 0.0715, 0.5358], ["O", 0.8681, 0.8586, 0.4724], ["O", 0.6599, 0.7508, 0.5019], ["O", 0.1067, 0.5472, 0.9009], ["Ta", 0.3861, 0.6319, 0.7282], ["O", 0.8209, 0.5846, 0.7358], ["O", 0.6583, 0.9677, 0.9394], ["O", 0.4269, 0.278, 0.5454], ["O", 0.8205, 0.7956, 0.5639], ["O", 0.7812, 0.4291, 0.933], ["N", 0.1603, 0.2489, 0.5717], ["O", 0.0612, 0.7333, 0.5577], ["O", 0.4553, 0.0663, 0.5723], ["O", 0.4309, 0.4496, 0.8517], ["Ta", 0.45, 0.4039, 0.9122], ["O", 0.8351, 0.9451, 0.8747], ["Ta", 0.7277, 0.2875, 0.8134], ["Ta", 0.5061, 0.4936, 0.8039], ["O", 0.3633, 0.9012, 0.4805], ["Ta", 0.693, 0.7856, 0.9358], ["O", 0.1769, 0.5785, 0.6101], ["O", 0.2714, 0.2031, 0.8116], ["O", 0.0444, 0.2706, 0.7955], ["O", 0.9584, 0.3258, 0.5876], ["O", 0.1304, 0.4532, 0.7519], ["Ta", 0.315, 0.1646, 0.5623], ["N", 0.6271, 0.9858, 0.7201], ["O", 0.5812, 0.1644, 0.9739], ["O", 0.7443, 0.6345, 0.9424], ["Ta", 0.3295, 0.8631, 0.5414], ["O", 0.9888, 0.9453, 0.9441], ["Ta", 0.5666, 0.0975, 0.9204], ["O", 0.448, 0.1069, 0.7652], ["O", 0.5514, 0.5633, 0.7403], ["O", 0.908, 0.3903, 0.4966], ["O", 0.37, 0.5117, 0.7704], ["O", 0.5036, 0.2592, 0.9044], ["O", 0.9063, 0.23, 0.6559], ["N", 0.2482, 0.0009, 0.5574], ["O", 0.5489, 0.5064, 0.5012], ["N", 0.1169, 0.0546, 0.7768], ["O", 0.4828, 0.8448, 0.551], ["O", 0.4489, 0.7889, 0.7257], ["Ta", 0.3341, 0.7841, 0.8212], ["Ta", 0.5862, 0.1305, 0.7349], ["N", 0.0074, 0.7715, 0.8657], ["Ta", 0.9857, 0.1138, 0.8023], ["O", 0.3203, 0.5336, 0.5438], ["Ta", 0.1458, 0.3891, 0.8894], ["Ta", 0.0924, 0.0246, 0.7162], ["O", 0.8064, 0.7462, 0.8105]]}, "definitions": "The barrier for holes is the channel's valence edge less the insulator's, and that for electrons is the insulator's conduction edge less the channel's. By our own rule, the glass's valence edge passes over one filled level for every 20 anions, which in oxides usually puts it 0.2 to 0.7 eV under the highest, and with nitrogen can put it further. Its conduction edge passes over up to as many empty levels that are spread over fewer than ten atoms.", "run_times": ["r²SCAN and HSE06 on the channel's crystal in our DFT code (8 atoms): 322 s on 16 vCPUs (Intel Xeon).", "melt, quench and vibrations of the glass with PET-MAD, 6 runs (98 atoms): 808 to 2,066 s each on 4 vCPUs (AMD EPYC, Intel Xeon).", "r²SCAN relaxation of the glass in our DFT code, 6 runs (98 atoms): 106 to 384 s each on 16 vCPUs (AMD EPYC).", "levels of the glass in our DFT code, once with HSE06 and twice with dielectric-dependent PBE0, 6 runs (98 atoms): 179 to 394 s each on 16 vCPUs (AMD EPYC).", "melt and quench of the insulator on the channel with PET-MAD, 10 runs (238 atoms): 476 to 2,633 s each on 16 vCPUs (AMD EPYC, Intel Xeon).", "r²SCAN relaxation of the stack in our DFT code, 10 runs (238 atoms): 309 to 693 s each on 16 vCPUs (AMD EPYC, Intel Xeon)."]}